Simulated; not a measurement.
{"formula": "Sr2Ga5Al3", "space_group": "Ibam", "property": "orbital make-up of the electronic states", "method": {"name": "r²SCAN, with Löwdin's projections of the states", "program": "our DFT code", "known_error": "In our tests on 61 crystals, our DFT code and VASP agreed within 0.05 eV on a centre and 1 point on a share nine times in ten, but another choice of orbitals often changes a share by 10 to 60% of itself, and typically moves a centre by 0.1 eV, or by 0.3 for an early metal's d and 0.7 for a metal's p."}, "notes": ["Our DFT code projects the states on free atoms' orbitals, made orthogonal by Löwdin's method, and our own script averages over energy, so counts and shares are approximate.", "A shell's centre is the mean energy of the middle 80% of its filled states, over all its element's atoms, and its marks are the means around their 10% and 90% points. Its count includes its share of the bonds, so a formally empty shell has one too.", "Energies are from the Fermi level, and states are counted down to −17 eV. A shell may have gaps between its marks, so its centre is a mean and needn't be a level. Weight in a distant band can pull a mark far out, and the centre too.", "Densities of states are of both spins, and are converged to about 5%, except beside narrow peaks and in dips. Those at the Fermi level are averaged over about 0.1 eV, so beside a steep edge they take in its tail.", "The rest of the states lies in shells that aren't named, such as most elements' outer s, or in no orbital, as between the atoms. Most metals' empty p shells aren't projected on, so their neighbours' counts and shares take in part of that weight.", "The empty d shell of Sr is projected on for the shares, and not for the counts.", "The d shell of Sr is wide enough to take in part of the neighbours' states, so its weight at the Fermi level can be too high."], "values": {"filled_shells": {"Ga 4s": {"electrons_per_atom": 1.1, "centre_eV": -6.66, "lower_mark_eV": -9.7, "upper_mark_eV": -2.3}, "Ga 4p": {"electrons_per_atom": 2.4, "centre_eV": -3.25, "lower_mark_eV": -7.6, "upper_mark_eV": -0.9}, "Al 3p": {"electrons_per_atom": 2.2, "centre_eV": -3.52, "lower_mark_eV": -8.2, "upper_mark_eV": -0.9}}, "states_at_the_fermi_level_per_eV_per_atom": 0.21, "mean_states_per_eV_per_atom_in_ranges_from_the_fermi_level": {"−1.5 to 0 eV": 0.31, "−0.3 to 0 eV": 0.19, "0 to 0.3 eV": 0.23, "0 to 1.5 eV": 0.37}, "shares_at_the_fermi_level_percent": {"Ga 4p": 40, "Al 3p": 25, "Sr 4d": 14, "Ga 4s": 12, "the rest": 8}, "states_at_the_fermi_level_per_eV_per_atom_of_its_element": {"Sr 4d": 0.15, "Ga 4s": 0.052, "Ga 4p": 0.17, "Al 3p": 0.17}}, "structure": {"cell": {"a": 10.807, "b": 12.568, "c": 6.264}, "sites": [["Sr", "8j", 0.2418, 0.1259, 0], ["Ga", "4a", 0, 0, 0.25], ["Ga", "8g", 0, 0.2624, 0.25], ["Ga", "8j", 0.1394, 0.3804, 0], ["Al", "4b", 0.5, 0, 0.25], ["Al", "8j", 0.1247, 0.8705, 0]], "relaxed_in": "r²SCAN", "starting_structure": "a calculated one from the Alexandria database"}, "ground_state": {"method": "r²SCAN", "program": "our DFT code", "energy_above_hull_meV_per_atom": 26, "magnetic_order": "none"}, "notes_on_the_results": {"notes": ["Within 1.5 eV of the Fermi level the density of states, per eV and atom and averaged over about 0.1 eV, is highest (0.57) at +1.15 eV. Within 1.5 eV of the Fermi level it is lowest (0.17) at −0.10 eV."]}, "run_times": {"this_property": ["Our DFT code, r²SCAN single point with density of states, 2 runs (20 atoms, 7×7×7 k-mesh, 12×12×12 k-mesh for the density of states): 67 s to 1.7 min each on 16 vCPUs (AMD EPYC).", "Of these, the runs added for the analysis of the shells (methods run: r²SCAN) used 18 vCPU-minutes.", "Of these, the runs added for the analysis of the Fermi level (methods run: r²SCAN) used 27 vCPU-minutes.", "A calculation may also rest on runs that weren't added for it."]}}